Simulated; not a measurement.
{"formula": "Ba3Ag4Zn4", "space_group": "Immm", "property": "optical response and colour of a metal", "method": {"name": "r²SCAN", "program": "dft", "known_error": "In our tests on 21 metals, its reflectance near 633 nm missed the measured one by 4 percentage points in the median, but by 19 to 28 in copper, TiN and AuAl₂, and in an earlier test by 38 in VN."}, "notes": ["The spectrum is that of independent particles, without local fields or spin–orbit coupling. The free electrons' damping isn't calculated, but taken as 0.1 eV. The transitions between bands are smeared by 0.1 eV, and their lifetimes, which would smooth peaks and dips, are left out.", "A reflectance is a flat surface's at normal incidence, and the colour is that of its mirror reflection in daylight. They and ε are means over polarisations. The film is free-standing and has that mean ε, and the sunlight is AM1.5G. The sphere is far smaller than the wavelength, and a value for a range is a mean over photon energy.", "r²SCAN puts the filled d bands of Ag too high, so any transitions from them begin too low, in a true metal by some tenths of an eV.", "The lowest plasmon is taken as the first energy at which ε₁ rises through zero with an ε₂ under 2, or under 5 if that zero is sharp. The strongest peak of energy loss can lie far higher."], "values": {"unscreened_plasma_energy_of_free_electrons_eV": 3.65, "least_unscreened_plasma_energy_over_polarisations_eV": 3.48, "polarisation_of_plasmon_and_onset": "none, as they are those of the mean ε", "lowest_plasmon_eV": 7.7, "interband_onset_eV": null, "reflectance_percent": {"450 nm": 68, "550 nm": 67, "633 nm": 69, "650 nm": 70}, "permittivity_at_633_nm": {"ε1": -12, "ε2": 11}, "interband_ε2": {"0.5 eV": 90, "0.75 eV": 59, "1 eV": 35, "1.25 eV": 25, "1.5 eV": 20, "2 eV": 11, "3 eV": 3.4, "5 eV": 3.4}, "plasmonic_quality_−ε1/ε2_at_633_nm": 1.0, "colour_CIELAB": {"L*": 86, "a*": 1, "b*": 0, "C*": 1}, "sunlight_absorbed_by_an_opaque_piece_percent": 29, "daylight_through_a_10_nm_film_percent": 38, "width_of_hyperbolic_range_eV": 0.0, "absorption_of_a_small_sphere_in_water_um2_per_um3": {"400 to 700 nm": 33, "700 to 1350 nm": 4.7}, "mean_interband_ε2_from_800_to_2500_nm": 42}, "structure": {"cell": {"a": 4.662, "b": 4.672, "c": 26.762}, "sites": [["Ba", "2a", 0, 0, 0], ["Ba", "4j", 0.5, 0, 0.3486], ["Ag", "4i", 0, 0, 0.2495], ["Ag", "4j", 0.5, 0, 0.1012], ["Zn", "4i", 0, 0, 0.4505], ["Zn", "4j", 0.5, 0, 0.2028]], "relaxed_in": "r²SCAN", "starting_structure": "a calculated one from the Alexandria database"}, "ground_state": {"method": "r²SCAN", "program": "dft", "energy_above_hull_meV_per_atom": 50, "magnetic_order": "none"}, "notes_on_the_results": {"notes": ["The free electrons' plasma energy is 3.65 eV (3.5 along a, 3.8 along b and 3.6 along c). The mean ε₁ first rises through zero at 4.71 eV, but with an ε₂ of 2.8 that is too damped to count as a plasmon. With such a loss a zero counts only if its width is under a fifth of its energy, and this one's width is 1.84 eV. The lowest zero that is sharp, or has little loss, is the plasmon at 7.70 eV. By axis, the lowest plasmons are: 7.98 eV (a zero at 4.72 eV is too damped) along a, 7.58 eV (a zero at 4.74 eV is too damped) along b and 7.69 eV (a zero at 4.68 eV is too damped) along c.", "Up to 8 eV, the mean ε₂ of the transitions between bands has local peaks of 3.7 at 4.1 eV and 4.0 at 5.4 eV. It is already over 1 at 0.3 eV, the lowest energy that is looked at, so no onset is given. A clear window, in which it stays under 1 just above the plasmon, is looked for only where the plasmon lies under 5 eV.", "At 633 nm, by axis, ε is −8.1 + 9.6i along a, −12 + 12i along b and −14 + 12i along c. Depending on the polarisation, it reflects 64% along a, 70% along b and 74% along c, a contrast of 10 points.", "Between 0.5 and 5 eV, a small sphere of it in water absorbs with its most prominent peak at 3.24 eV, where its cross-section for each volume is 132 μm² per μm³ and ε is −3.1 + 2.0i for the polarisation that absorbs most. The sphere's plasmon needs ε₁ near −3.5 and a small ε₂.", "From 5.17 eV to 5.87 eV, ε₁ is negative for one polarisation and positive for another, and that is the widest of several such stretches. But to count as hyperbolic it has to be larger in size than ε₂ in both, and no such range is 0.05 eV wide. Within that stretch it comes nearest at 5.33 eV, where ε is 0.23 + 3.8i along a, −0.39 + 3.9i along b and 0.45 + 4.3i along c."]}, "run_times": {"this_property": ["r²SCAN single point with independent-particle optics (11 atoms, 200 k-points, 174 bands, k·p interpolation between the k-points): 3.9 min on 4 vCPUs (AMD EPYC)."]}}